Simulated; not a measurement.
{"formula": "La3YGe2C", "space_group": "Immm", "property": "Bader charges", "method": {"name": "r²SCAN, with Bader's analysis of the density", "program": "our DFT code", "known_error": "In our tests on over 100 crystals, our DFT code's and VASP's mean charges of an element differed by 0.01 e in the median, and by about 0.3 e at most, in perchlorates, where our DFT code's match a calculation with all the electrons."}, "notes": ["Sites are numbered by element in the order of the structure's list, and are given only where an element's atoms differ by 0.05 e or more.", "A Bader charge is not an oxidation state: in a salt it's usually smaller, and in an alloy it also counts how the atoms share the space.", "Our own script averages the atoms' charges, and gives any maximum of the density on a bond between two like atoms of a non-metal or metalloid to those atoms.", "Electrons between the atoms, as in an electride, count as an atom's unless the density has a maximum there."], "values": {"mean_charges_e": {"La": 1.49, "Y": 1.66, "Ge": -2.05, "C": -2.04}, "charges_of_unlike_sites_e": {"La1": 1.42, "La2": 1.53}, "mean_basin_volumes_Å3": {"La": 25.0, "Y": 16.4, "Ge": 42.0, "C": 17.4}}, "structure": {"cell": {"a": 4.816, "b": 4.958, "c": 16.133}, "sites": [["La", "2a", 0, 0, 0], ["La", "4j", 0.5, 0, 0.3303], ["Y", "2c", 0.5, 0.5, 0], ["Ge", "4j", 0.5, 0, 0.1349], ["C", "2d", 0.5, 0, 0.5]], "relaxed_in": "r²SCAN", "starting_structure": "a calculated one from the Alexandria database"}, "ground_state": {"method": "r²SCAN", "program": "our DFT code", "energy_above_hull_meV_per_atom": 74, "magnetic_order": "none"}, "run_times": {"this_property": ["Our DFT code, r²SCAN single point with Bader charges (7 atoms, 480 k-points): 33 s on 4 vCPUs (AMD EPYC)."]}}